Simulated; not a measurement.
{"formula": "MnCo4In", "space_group": "F-43m", "property": "magnetocrystalline anisotropy and orbital moments", "method": {"name": "r²SCAN with spin–orbit coupling, by second variation with a local stand-in for r²SCAN's exchange–correlation kernel in the spins' response", "program": "dft", "known_error": "We haven't tested its orbital moments against measurements."}, "notes": ["Orbital moments are means over a site's atoms, within atomic spheres, in second variation, and positive where parallel to the atom's spin.", "The finest k-mesh has 512 points, with 55 empty bands and a smearing of 0.1 eV.", "The remaining notes are on the crystal's structure and ground state.", "r²SCAN puts the magnetic metals Cr, Fe and Co too low in energy beside many of their compounds, so one that has been made can seem unstable, most of all where that element is among its competing phases.", "r²SCAN can give a metal moments that are too large, or that the real one lacks, and can choose the wrong order."], "structure": {"cell": {"a": 6.779}, "sites": [["Mn", "4a", 0, 0, 0], ["Co", "16e", 0.6258, 0.6258, 0.6258], ["In", "4c", 0.25, 0.25, 0.25]], "relaxed_in": "r²SCAN", "starting_structure": "a calculated one from the Alexandria database"}, "values": {"anisotropy_constant_MJ_per_m3": null, "spin_magnetisation_T": 1.59, "orbital_moments_μB": {"spins along a": {"Mn": 0.014, "Co": 0.081}}}, "ground_state": {"method": "r²SCAN", "program": "dft", "energy_above_hull_meV_per_atom": 77, "magnetic_order": "ferromagnetic"}, "notes_on_the_results": {"notes": ["Spin–orbit coupling is added to the collinear state by second variation. In r²SCAN the spin moments within atomic spheres are Mn 3.76, Co 1.89, In −0.08 μB.", "The crystal and its order are cubic, so to second order in the coupling no direction is favoured. The fourth-order constant that is left isn't calculated. In a metal it is usually some hundredths of a MJ/m³, but can be much more where an atom has a large orbital moment."]}, "run_times": {"this_property": ["r²SCAN single point with force-theorem magnetic anisotropy (6 atoms, 8×8×8 k-mesh, spin-polarised): 51 s on 4 vCPUs (Intel Xeon)."]}}